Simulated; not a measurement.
{"formula": "Hf6CrAs2", "space_group": "P-62m", "property": "magnetocrystalline anisotropy and orbital moments", "method": {"name": "r²SCAN with spin–orbit coupling, in the projected form, by second variation, summed by tetrahedra", "program": "dft", "known_error": "On 20 ferromagnetic metals in our tests, given their measured structures and orders, it had the measured easy direction for 16 and the anisotropy constant within a factor of two for 10, but another order can reverse its sign. r²SCAN has no unique form for spins that can tilt. On 60 random magnets with small cells, in the DFT code but with smearing, older PAW data and coarser k-meshes, the spin–orbit part in its multicollinear form, which we trust less, differed from the projected form's by a median of 21%, and had the other sign for 6. In the projected form, second variation came within 10% of self-consistent runs for 56 of the 58 of those that had both."}, "notes": ["With so heavy an element, second variation can be a third off a self-consistent result.", "The anisotropy is for 0 K, and includes the dipolar energy. We haven't tested the orbital moments against measurements.", "An element's sites are numbered as they come in the structure.", "The remaining notes are on the crystal's structure and ground state.", "r²SCAN puts the magnetic metals Cr, Fe and Co too low in energy beside many of their compounds, so one that has been made can seem unstable, most of all where that element is among its competing phases.", "r²SCAN can give a metal moments that are too large, or that the real one lacks, and can choose the wrong order."], "structure": {"cell": {"a": 7.401, "c": 3.629}, "sites": [["Hf", "3f", 0.4082, 0, 0], ["Hf", "3g", 0.7496, 0, 0.5], ["Cr", "1a", 0, 0, 0], ["As", "2d", "1/3", "2/3", 0.5]], "relaxed_in": "r²SCAN", "starting_structure": "a calculated one from the Open Quantum Materials Database"}, "values": {"anisotropy_constant_MJ_per_m3": 0.39, "anisotropy_energy_meV_per_magnetic_atom": 0.42, "easy_axis": "b", "hard_axis": "c", "direction_is_clear_of_the_k_point_error": true, "orbital_moments_μB": {"spins along b": {"Hf1": -0.006, "Cr": -0.108}, "spins along [210]": {"Hf1": -0.007, "Cr": -0.107}}}, "ground_state": {"method": "r²SCAN", "program": "dft", "energy_above_hull_meV_per_atom": 89, "magnetic_order": "antiferromagnetic"}, "notes_on_the_results": {"notes": ["In the calculated order, spins are parallel out to 7.26 Å, and opposed in 2/3 of the Cr–Cr pairs at 7.40 Å and in 2/3 at 8.24 Å. The real crystal's pattern can be another.", "Spin–orbit coupling is added to the collinear state by second variation. In r²SCAN the spin moments within atomic spheres are Hf1 ±0.03 and 0.00; Cr ±2.07 μB.", "The easiest direction is b. Spins along [210] cost 0.42 meV per magnetic atom more, and along c, the hardest, 1.27. The barrier between the first two is K = 0.393 MJ/m³, to within about 0.041 from the k-points and how they are summed. The order has less symmetry than the crystal, and this is for the domain whose spins are reversed by the shortest step along [110] and kept by that along b.", "In meV per magnetic atom, the energy along [210] less that along b is made of +0.326 from spin–orbit coupling in second variation with smearing, +0.089 from removing the smearing and +0.008 from the dipolar fields between the atoms (without a sample's shape). Half the change in each element's spin–orbit energy is Hf +0.329, Cr −0.001, As −0.003. That splits what two elements cause together equally between them, and would add up to the first part if second order were exact.", "Orbital moments are means over a site's atoms, projected on orthogonalised (Löwdin) atomic orbitals, in second variation, and positive where parallel to the atom's spin.", "The dipolar part is summed over the spin density of the run without spin–orbit coupling. It leaves out each atom's field on itself, taking an atom to be all the points that lie nearest to it.", "In its projected form, r²SCAN sees the spin density only along the direction that is being tested, so a tilt of the spins away from that direction has no exchange field.", "The finest k-mesh has 4,050 points. The directions' energies are summed on it by tetrahedra, which have no smearing but converge more slowly with the k-mesh. The density, the spin and orbital moments and the elements' shares have a Gaussian smearing of 0.1 eV. The PAW data and the cutoff, of 528 eV, are the defaults of the DFT code."]}, "run_times": {"this_property": ["r²SCAN single point (18 atoms, 150 k-points, spin-polarised): 42 s on 16 vCPUs (Intel Xeon).", "NumPy and SciPy, dipolar sum over the spin density: 7 s on 16 vCPUs (Intel Xeon).", "r²SCAN single point with force-theorem magnetic anisotropy, continued from the converged state, 2 runs (18 atoms, 150 k-points, spin-polarised): 14 min (1,200-point k-mesh for the non-self-consistent bands) and 24 min (4,050-point k-mesh for the non-self-consistent bands) on 16 vCPUs (Intel Xeon).", "Together these used 10 vCPU-hours."]}}